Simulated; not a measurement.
{"formula": "K3SmTb2S6", "space_group": "C2/m", "property": "relaxed structure and formation energy", "method": {"name": "r²SCAN+rVV10", "program": "our DFT code"}, "notes": ["A learned potential took the relaxation's first steps, and DFT finished it. No distortion of lower symmetry was looked for, except any that an order of spins or orbitals brings, so the crystal may be unstable against one.", "The hull is built from a list of measured and predicted phases of these elements, in the same method. Most of those were relaxed by a learned potential and then loosely by DFT, which in a few left the potential's cell as it was.", "A label such as K1 counts that element's sites, in the structure's order.", "The formation energy is relative to bcc K, rhombohedral Sm, hcp Tb (taken without spin, though weak 5d moments would lower that metal by about 20 meV per atom in r²SCAN with 4f frozen) and orthorhombic S₈.", "Our list of phases has no other structure of this formula, so none was compared.", "Sm and Tb are calculated as trivalent, with their 4f electrons held in the core, so those moments and levels are left out. Their PAW files are pslibrary's, regenerated with an added f projector that was set by agreement with VASP.", "Holding 4f in the core leaves false steps in formation energy from one lanthanide to the next. The energy above the hull mostly cancels these steps. A frozen 4f shell overstates the lanthanides' contraction. In our r²SCAN tests against measured cells, insulators' volumes were typically 2% too large with Pr or Nd and 1 to 2% too small with Dy to Tm, against 0.5% too large with Y, La or Lu. Sm's empty 4f level may really lie below the conduction band, and narrow the gap.", "The gap in r²SCAN+rVV10 is usually too narrow, unless a real 4f level lies inside it."], "structure": {"cell": {"a": 7.034, "b": 12.186, "c": 7.642, "beta": 107.88}, "sites": [["K", "2a", 0, 0, 0], ["K", "4g", 0, 0.334, 0], ["Sm", "2d", 0, 0.5, 0.5], ["Tb", "4h", 0, 0.1668, 0.5], ["S", "4i", 0.2312, 0, 0.7061], ["S", "8j", 0.2375, 0.3312, 0.7062]], "relaxed_in": "r²SCAN+rVV10", "before_relaxation": {"source": "a calculated one from the Alexandria database", "space_group": "C2/m", "cell": {"a": 7.093, "b": 12.284, "c": 7.748, "beta": 107.77}, "sites": [["K", "2a", 0, 0, 0], ["K", "4g", 0, 0.3337, 0], ["Sm", "2d", 0, 0.5, 0.5], ["Tb", "4h", 0, 0.1667, 0.5], ["S", "4i", 0.2303, 0, 0.7035], ["S", "8j", 0.2366, 0.3313, 0.7035]]}}, "values": {"formation_energy_eV_per_atom": -2.193, "energy_above_hull_meV_per_atom": 1, "band_gap_eV": 2.58, "gap_is_direct": false, "least_direct_gap_eV": 2.95, "density_g_per_cm3": 4.14, "volume_Å3_per_atom": 25.98, "magnetic_order_without_4f_moments": "none", "dimensions_of_bonding": 3, "is_polar": false, "nearest_neighbours_Å": {"Tb–S": 2.77, "Sm–S": 2.81, "K–S": 3.15}, "neighbours": {"K1": "6 S (2 at 3.15 and 4 at 3.18 Å) [KS₆ octahedron, angles 79 to 101°]", "K2": "6 S (2 at 3.16 and 4 at 3.18 Å) [KS₆ octahedron, angles 79 to 101°]", "Sm": "6 S at 2.81 Å [SmS₆ octahedron, angles 86 to 94°]", "Tb": "6 S at 2.77 Å [TbS₆ octahedron, angles 86 to 93°]", "S1": "2 Tb at 2.77 Å, 1 Sm at 2.81 Å and 3 K (1 at 3.15 and 2 at 3.18 Å)", "S2": "2 Tb at 2.77 Å, 1 Sm at 2.81 Å and 3 K (1 at 3.16 and 2 at 3.18 Å)"}, "lowest_mixture_of_other_formulas": [{"formula": "KTbS2", "space_group": "R-3m", "share_of_atoms": 0.667, "formation_energy_eV_per_atom": -2.202, "structure_is_from": "the Materials Project"}, {"formula": "KSmS2", "space_group": "R-3m", "share_of_atoms": 0.333, "formation_energy_eV_per_atom": -2.176, "structure_is_from": "the Materials Project"}], "energy_above_that_mixture_meV_per_atom": 1}, "notes_on_the_results": {"notes": ["Through its 6 S, Sm shares edges with 6 Tb. Through its 6 S, Tb shares edges with 3 Sm and 3 Tb. That count leaves out K.", "No moments survive from a start with parallel spins.", "The band gap is indirect, from Γ to the zone-boundary point k = (0, 1, 0). The least direct gap lies at a point near k = (0, 0.89, 0). Here k is in the reciprocal axes of the conventional cell."], "on_the_method": {"known_error": "On compounds with a large volume per atom in our tests, it missed measured formation enthalpies by 0.06 eV per atom and volumes by 1.7% on average. Its competing phases and elements may have used any of our builds. Put on one zero, their energies agreed within 0.13 meV per atom in nine of ten, but about one magnetic run in fifty ended in another state."}}, "run_times": {"relaxation_and_ground_state": ["The learned potential PET-OMat, first guess at the structure, which DFT may not use (12 atoms): 7 s on 4 vCPUs (AMD EPYC).", "Our DFT code, r²SCAN+rVV10 single point (12 atoms, 32 k-points, spin-polarised): 24 s on 4 vCPUs (Intel Xeon).", "Our DFT code, r²SCAN+rVV10 single point (12 atoms, 135 k-points): 11 s on 16 vCPUs (Intel Xeon).", "Our DFT code, r²SCAN+rVV10 relaxation (12 atoms, 32 k-points, 5 steps): 7 s on 16 vCPUs (Intel Xeon).", "Our DFT code, r²SCAN+rVV10 single point with band energies, 2 runs (12 atoms, 40 k-points): 8 s (bands at 34 k-points) and 16 s (bands at 77 k-points) on 16 vCPUs (Intel Xeon).", "Our DFT code, r²SCAN+rVV10 single point with band energies (12 atoms, 40 k-points, bands at 18 k-points): 15 s on 4 vCPUs (Intel Xeon).", "Together these used 14 vCPU-minutes."]}}